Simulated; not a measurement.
{"formula": "Na2YInO4", "space_group": "P2/m", "property": "band gap", "method": {"name": "HSE06, without phonons or spin–orbit coupling, but for the values that name the coupling", "program": "dft", "known_error": "In our tests on crystals other than halides to which it gave 4 to 6 eV, HSE06 missed 14 measured band gaps by 0.4 eV on average, nearly always too narrow, and 28 edges of absorption by as much, either way."}, "notes": ["Coordinates of k are in the reciprocal axes of the conventional cell."], "structure": {"cell": {"a": 5.71, "b": 3.33, "c": 5.828, "beta": 109.32}, "sites": [["Na", "1a", 0, 0, 0], ["Na", "1e", 0.5, 0.5, 0], ["Y", "1f", 0, 0.5, 0.5], ["In", "1g", 0.5, 0, 0.5], ["O", "2m", 0.2423, 0, 0.7159], ["O", "2n", 0.2696, 0.5, 0.2847]], "relaxed_in": "r²SCAN", "starting_structure": "a calculated one from the Alexandria database"}, "values": {"band_gap_eV": 4.11, "gap_type": "indirect", "valence_top_at": "zone-boundary point k = (0.5, 0, 0)", "conduction_bottom_at": "Γ", "least_direct_gap_eV": 4.21, "least_direct_gap_at": "Γ", "band_gap_with_spin_orbit_eV": 4.11}, "ground_state": {"method": "r²SCAN", "program": "dft", "energy_above_hull_meV_per_atom": 33, "band_gap_eV": 3.24, "magnetic_order": "none"}, "notes_on_the_results": {"notes": ["Spin–orbit coupling doesn't change the gap in r²SCAN on this structure, and so is taken not to change HSE06's."]}, "run_times": {"this_property": ["HSE06 single point with band energies (8 atoms, 54 k-points, bands at 8 k-points): 6 s on 16 vCPUs (AMD EPYC).", "r²SCAN+SOC single point with band energies (8 atoms, 100 k-points, with a search for the band edges over many further k-points): 10 s on 16 vCPUs (Intel Xeon).", "Together these used 4.3 vCPU-minutes.", "Of these, the runs added for a study of the band edges with spin–orbit coupling (methods run: r²SCAN+SOC) used 2.7 vCPU-minutes.", "A calculation may also rest on runs that weren't added for it."]}}